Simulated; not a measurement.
{"formula": "TlCrSnBr6", "space_group": "P312", "property": "band gap", "method": {"name": "HSE06, without phonons or spin–orbit coupling, but for the values that name the coupling", "program": "dft", "known_error": "In our tests on 44 magnetic insulators of 3d metals, HSE06 missed the measured gap, mostly an edge of absorption, by 0.7 eV on average, and was usually too wide."}, "notes": ["Whether the gap is direct is judged in the zone of the magnetic cell, which is twice as large as the crystal's primitive cell and folds its bands.", "That is with the moments along c, and is only an estimate, since a magnet's band edges may be other states in the two methods.", "The remaining notes are on the crystal's structure and ground state.", "r²SCAN+U+rVV10 can choose the wrong magnetic order, or give one to a crystal that really has none."], "structure": {"cell": {"a": 7.205, "c": 6.705}, "sites": [["Tl", "1a", 0, 0, 0], ["Cr", "1d", "1/3", "2/3", 0.5], ["Sn", "1f", "2/3", "1/3", 0.5], ["Br", "6l", 0.0453, 0.3888, 0.2767]], "relaxed_in": "r²SCAN+U+rVV10 (U = 1 eV on Cr)", "starting_structure": "a calculated one from the Alexandria database"}, "values": {"band_gap_eV": 1.86, "gap_type": "indirect", "least_direct_gap_eV": 1.92, "band_gap_with_spin_orbit_eV": 1.83, "sizes_of_the_largest_moments_within_atomic_spheres_μB": {"Cr": 2.92}}, "ground_state": {"method": "r²SCAN+U+rVV10", "program": "dft", "energy_above_hull_meV_per_atom": 74, "band_gap_eV": 1.16, "band_gap_with_spin_orbit_eV": 1.13, "magnetic_order": "antiferromagnetic"}, "notes_on_the_results": {"notes": ["The gap with spin–orbit coupling is HSE06's, less the 0.03 eV that the coupling takes from the gap in r²SCAN+U+rVV10 on this structure."]}, "run_times": {"this_property": ["HSE06 single point with band energies (18 atoms, 18 k-points, bands at 6 k-points, spin-polarised): 1.8 min on 32 vCPUs (Intel Xeon)."]}}